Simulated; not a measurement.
{"formula": "LaPdF6", "space_group": "Fm-3m", "property": "effective masses", "method": {"name": "r²SCAN without spin–orbit coupling or phonons, as the bare bands' conductivity masses, averaged over each edge's carriers at 300 K", "program": "The DFT code and BoltzTraP2 26.3.1", "known_error": "We have no test on magnets, whose masses depend strongly on the functional."}, "notes": ["The distance to the next band is the least at one k-point, among the states within 0.1 eV of the edge.", "The masses are averaged over magnetic domains.", "The moments are held in their order, which a real crystal may have lost at 300 K. Another order, even of nearly the same energy, can halve or double a heavy mass.", "The remaining notes are on the crystal's structure and ground state.", "r²SCAN can choose the wrong magnetic order, or give one to a crystal that really has none."], "caution": "Some of these results are doubtful; see the notes after them.", "structure": {"cell": {"a": 8.683}, "sites": [["La", "4a", 0, 0, 0], ["Pd", "4b", 0.5, 0.5, 0.5], ["F", "24e", 0.2674, 0, 0]], "relaxed_in": "r²SCAN", "starting_structure": "a calculated one from the Alexandria database"}, "values": {"electron_mass_mₑ": 1.2, "electron_density_of_states_mass_mₑ": 1.3, "effective_density_of_conduction_states_at_300_K_per_cm3": 3.7e+19, "distance_to_the_next_conduction_band_of_its_spin_eV": 0.5, "hole_mass_mₑ": 1.4, "hole_density_of_states_mass_mₑ": 4.3, "effective_density_of_valence_states_at_300_K_per_cm3": 2.2e+20, "distance_to_the_next_valence_band_of_its_spin_eV": 1.29}, "ground_state": {"method": "r²SCAN", "program": "dft", "energy_above_hull_meV_per_atom": 149, "magnetic_order": "antiferromagnetic", "kind_of_order_is_decided_in_this_method": false}, "notes_on_the_results": {"notes": ["The gap of these bands, 0.43 eV, is well under HSE06's, 2.11, so their edges may be other states than the real ones, or have other shapes.", "The magnetic cell is twice as large as the crystal's primitive cell. That folds the bands, so the next band can be the same one, brought from another wavevector.", "The remaining notes are on the crystal's structure and ground state.", "The magnetic order is undecided, since the lowest states are too close to rank with confidence.", "A distortion to a lower symmetry strains the crystal by up to 1.1% and shifts atoms by up to 0.08 Å, which is averaged out in the structure that is given.", "Without a U, the gap in r²SCAN of a compound with moments on an open d shell can be several times too narrow."]}, "run_times": {"this_property": ["r²SCAN single point with band energies, 6 runs (16 atoms, 108 k-points, spin-polarised): from 7 s (bands at 1 k-point) to 46 s (bands at 320 k-points) on 16 vCPUs, summing to 2.1 min.", "BoltzTraP2, band interpolation and Boltzmann transport (16 atoms, 4 bands, 464 irreducible k-points): 4 s on 4 vCPUs (AMD EPYC).", "Together these used 34 vCPU-minutes."]}}